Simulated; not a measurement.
{"formula": "CaSe", "space_group": "Fm-3m", "property": "the gap in a hybrid whose exact exchange follows the crystal's screening at every distance", "method": {"name": "a range-separated dielectric-dependent hybrid, starting from the crystal as relaxed in r²SCAN+rVV10", "program": "dft", "run_in": "DD-RSH-CAM with spin–orbit coupling", "in_general": "DD-RSH-CAM (Chen et al., 2018, Phys. Rev. Materials 2, 073803) has full exact exchange at short range, and at long range a share 1/ε∞, by r²SCAN. Elements beyond Ni bring spin–orbit coupling, except beside some lanthanides. Zero-point motion is omitted. On 37 semiconductors without O or Cu, at measured cells, its mean error was 0.16 eV, and plain HSE06's 0.22. Many oxides' gaps are 0.5 to 1 eV too wide. The DFT code gives the permittivity, the screening and the levels. Our own scripts fit the range, and find the band edges, taking levels between the k-mesh's points from a like hybrid of shorter range."}, "notes": ["The share at long range is the inverse of the electronic permittivity, which by perturbation theory in r²SCAN is 5.11."], "structure": {"cell": {"a": 5.909}, "sites": [["Ca", "4a", 0, 0, 0], ["Se", "4b", 0.5, 0.5, 0.5]], "relaxed_in": "r²SCAN+rVV10", "starting_structure": "a measured one from the Crystallography Open Database"}, "values": {"band_gap_by_DD-RSH-CAM_in_eV": 3.46, "excess_of_the_least_direct_gap_over_the_band_gap_by_DD-RSH-CAM_in_eV": 1.09, "electronic_permittivity_by_r²SCAN": 5.11, "inverse_range_of_the_screening_in_Å⁻¹": 1.23}, "notes_on_the_results": {"notes": ["The DFT code calculated the crystal as relaxed in r²SCAN+rVV10, with no atom moved, and made its orbitals self-consistent in the dielectric-dependent hybrid DD-RSH-CAM. Here its share of exact exchange falls from 100% at short range to 19.6% at long range, and the rest is PBE's. The share is half way down when two electrons are 0.39 Å apart.", "The inverse range, μ = 1.23 Å⁻¹, is fitted to the screening, as calculated at 180 wavevectors in the random-phase approximation on r²SCAN's bands.", "Band gap in DD-RSH-CAM, with spin–orbit coupling: 3.46 eV, indirect, from Γ to X. The least direct gap is 4.56 eV, at X. Without the coupling the band gap is 3.61 eV."]}, "run_times": {"this_calculation": ["r²SCAN DFPT permittivity and Born charges with their ground state (2 atoms, 6×6×6 k-mesh, 6×6×6 k-mesh for the field's response in a reduced basis): 18 s on 4 vCPUs (Intel Xeon 6975P-C).", "RPA@r²SCAN dielectric matrix at one q-point with its ground state (2 atoms, 2×2×2 k-mesh, 463 empty bands, 150 eV screening cutoff): 3 s on 4 vCPUs (Intel Xeon).", "DD-RSH-CAM single point (2 atoms, 6×6×6 k-mesh): 5 s on 16 vCPUs (Intel Xeon).", "r²SCAN+SOC single point with band energies (2 atoms, 5×5×5 k-mesh, with a search for the band edges over many further k-points): 7 s on 4 vCPUs (Intel Xeon).", "DD-RSH-CAM+SOC single point (2 atoms, 6×6×6 k-mesh): 29 s on 16 vCPUs (Intel Xeon).", "Together these used 11 vCPU-minutes."]}}